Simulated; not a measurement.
{"formula": "C12H14Br2N2Zn", "space_group": "C2/c", "property": "electric field gradients and quadrupole couplings", "method": {"name": "r²SCAN+rVV10", "program": "dft", "known_error": "In our tests on 74 crystals, 83 quadrupole couplings of various elements lay typically 10% from the measured ones, and within 25% four times in five, though small ones can be far off."}, "notes": ["The gradients are for atoms at rest. Vzz is the tensor's principal value of largest size. A coupling is the size of eQVzz/h, for the isotope's tabulated quadrupole moment Q (Stone, IAEA, INDC(NDS)-0833, 2021). A site's number counts its element's sites in the structure's order.", "Our tests had no ²H, and no ¹⁴N in a molecule. Where water or a CH₃, NH₃ or NH₄ group turns, a measured coupling is an average, and can be far smaller.", "The remaining notes are on the crystal's structure and ground state.", "In a crystal of molecules, the gap in r²SCAN+rVV10 was typically 35 to 45% narrower than by G₀W₀ in our tests."], "values": {"sites": {"N": {"Vzz_1e21_V_per_m2": -5.1, "asymmetry": 0.47, "isotope": "14N", "quadrupole_coupling_size_MHz": 2.52, "highest_NQR_line_MHz": 2.19}, "H1": {"Vzz_1e21_V_per_m2": 3.22, "asymmetry": 0.09, "isotope": "2H", "quadrupole_coupling_size_MHz": 0.222, "highest_NQR_line_MHz": 0.172}, "H2": {"Vzz_1e21_V_per_m2": 3.25, "asymmetry": 0.11, "isotope": "2H", "quadrupole_coupling_size_MHz": 0.225, "highest_NQR_line_MHz": 0.175}, "H3": {"Vzz_1e21_V_per_m2": 2.84, "asymmetry": 0.08, "isotope": "2H", "quadrupole_coupling_size_MHz": 0.196, "highest_NQR_line_MHz": 0.151}, "H4": {"Vzz_1e21_V_per_m2": 2.85, "asymmetry": 0.09, "isotope": "2H", "quadrupole_coupling_size_MHz": 0.197, "highest_NQR_line_MHz": 0.152}, "H5": {"Vzz_1e21_V_per_m2": 2.89, "asymmetry": 0.05, "isotope": "2H", "quadrupole_coupling_size_MHz": 0.199, "highest_NQR_line_MHz": 0.152}, "H6": {"Vzz_1e21_V_per_m2": 2.88, "asymmetry": 0.06, "isotope": "2H", "quadrupole_coupling_size_MHz": 0.199, "highest_NQR_line_MHz": 0.152}, "H7": {"Vzz_1e21_V_per_m2": 2.86, "asymmetry": 0.06, "isotope": "2H", "quadrupole_coupling_size_MHz": 0.198, "highest_NQR_line_MHz": 0.151}, "Zn": {"Vzz_1e21_V_per_m2": -2.59, "asymmetry": 0.57, "isotope": "67Zn", "quadrupole_coupling_size_MHz": 7.63, "highest_NQR_line_MHz": 2.17}, "C1": {"Vzz_1e21_V_per_m2": -3.07, "asymmetry": 0.16}, "C2": {"Vzz_1e21_V_per_m2": 2.45, "asymmetry": 0.22}, "C3": {"Vzz_1e21_V_per_m2": 2.33, "asymmetry": 0.27}, "C4": {"Vzz_1e21_V_per_m2": 3.06, "asymmetry": 0.11}, "C5": {"Vzz_1e21_V_per_m2": 2.95, "asymmetry": 0.13}, "C6": {"Vzz_1e21_V_per_m2": 2.73, "asymmetry": 0.09}, "Br": {"Vzz_1e21_V_per_m2": 22.2, "asymmetry": 0.33, "Vzz_axis": "towards a neighbouring Zn", "isotope": "79Br", "quadrupole_coupling_size_MHz": 166, "highest_NQR_line_MHz": 84.2}}}, "structure": {"cell": {"a": 24.946, "b": 4.842, "c": 12.014, "beta": 111.37}, "sites": [["N", "8f", 0.0602, 0.1953, 0.2132], ["H", "8f", 0.0442, 0.244, 0.1242], ["H", "8f", 0.0654, 0.376, 0.2599], ["H", "8f", 0.0843, 0.1998, 0.5856], ["H", "8f", 0.1535, 0.2705, 0.4088], ["H", "8f", 0.1748, 0.4676, 0.6425], ["H", "8f", 0.2446, 0.0051, 0.4654], ["H", "8f", 0.2554, 0.3652, 0.832], ["Zn", "4e", 0, 0.9654, 0.25], ["C", "8f", 0.114, 0.0508, 0.244], ["C", "8f", 0.1196, 0.1561, 0.6687], ["C", "8f", 0.1587, 0.109, 0.351], ["C", "8f", 0.1706, 0.305, 0.7009], ["C", "8f", 0.2096, 0.0406, 0.8821], ["C", "8f", 0.2157, 0.2481, 0.8076], ["Br", "8f", 0.0488, 0.3208, 0.919]], "relaxed_in": "r²SCAN+rVV10", "starting_structure": "a measured one from the Crystallography Open Database"}, "ground_state": {"method": "r²SCAN+rVV10", "program": "dft", "energy_above_hull_meV_per_atom": 133, "magnetic_order": "none"}, "notes_on_the_results": {"notes": ["By Löwdin's projections, Br's p orbital along the axis of Vzz holds 1.79 electrons, and the two across it 1.94 each on average. These counts move charge from anions to cations, so they compare only between sites with like neighbours, and to about 0.03 electron. In our tests an imbalance of under 0.2 electron followed the gradient poorly.", "The remaining notes are on the crystal's structure and ground state.", "Its volume ends 7% smaller than in the measured structure from which it began. The calculation leaves out thermal and zero-point expansion."]}, "run_times": {"this_property": ["r²SCAN+rVV10 single point with electric field gradients (62 atoms, 60 k-points): 21 s on 16 vCPUs (AMD EPYC).", "r²SCAN+rVV10 single point (62 atoms, 60 k-points): 33 s on 16 vCPUs (AMD EPYC).", "Together these used 14 vCPU-minutes."]}}